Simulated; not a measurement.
{"guest": "B", "face": "δ-Ni₂Si(100)", "about": "B on the face and between the atoms under it. That bears on whether it gathers at the face of a growing film of Ni2Si, or is buried in it. The face was cut from the crystal with a = 5.02, b = 3.71, c = 7.04 Å, with Ni outermost.", "coverage": "1 B atom in the cell, or 1.9 on each nm²", "method": "Plane-wave PAW DFT in VASP 6.6.1, with its usual datasets at 450 eV. rev-vdW-DF2 made the structures, from the proposals of the learned potential PET-MAD. RPBE, BEEF-vdW and r²SCAN+rVV10 are single points on those, with all lengths scaled to each one's own lattice. The face is an ideal one, in a small cell with no other defect, and energies are electronic unless they say otherwise. The slab is Ni40Si20, 11.9 Å thick with its lowest 24 atoms held, in a cell of 0.52 nm² by 25.6 Å. Its k-mesh is 3×3 for structures and 4×5 shifted for energies, which are extrapolated from a Gaussian smearing of 0.2 eV, and have a dipole correction. The slab's runs have no spin, and each state was tested for a magnet from one start in rev-vdW-DF2. As the clean slab relaxed, an atom moved by 0.44 Å from the ideal cut. Against rev-vdW-DF2's, lengths are +1.2% in RPBE, +0.7% in BEEF-vdW, -0.9% in r²SCAN+rVV10. A depth is measured from the surface that a ball of radius 4 Å traces as it rolls over the film's nuclei. An atom is on the face where that is negative, shallow down to 2.15 Å, and deep from there to 4.3 Å.", "search": "PET-MAD relaxed 224 starts of the atom, on the face and under it, and found 27 minima that leave the other atoms on their sites. DFT relaxed the lowest few of each zone. A zone's state is the lowest that ended there. Any structure in which whole planes of the film had slid was set aside, even if lower, since these values are for the unfaulted film. PET-MAD then tried 96 bands between near minima, and 48 pushes of the atom. A top is the highest saddle that DFT converged on the lowest route that was found between two states, and was followed down on both sides. A route may begin at any site on the face whose depth is less than −0.8 Å, since moves along the face are taken to be easier. A lower state or route may exist, and a hop this near the face needn't have the bulk's barrier. Last, as a test, each buried state with a film atom over 0.6 Å off its clean site was shaken at random, by about 0.08 Å an atom, and relaxed again. One such shake can miss an unstable state.", "known_errors": ["Our check against measurements, mostly quoted ones, had only lone atoms in pure metals, with no halogen and only two on a lattice site. It added the interstitials' zero-point energies. For the deepest H's energy against the enthalpy of solution in the bulk, in 14 cases (H), rev-vdW-DF2 was off by a mean 0.11 eV (24% of their mean size), and by 21% in the changes between them, which met our mark. The first figure is 42% in RPBE, 52% in BEEF-vdW and 23% in r²SCAN+rVV10. For the face's state against the deepest, beside the enthalpy of segregation, in 15 cases (C, S, Si and H), rev-vdW-DF2 was off by a mean 0.29 eV (23% of their mean size), and by 56% in the changes between them, which missed our mark. The first figure is 25% in RPBE, 25% in BEEF-vdW and 30% in r²SCAN+rVV10. Those on a lattice site were off by 0.70 eV (50%) and 0.75 eV (79%), against measurements that we had marked beforehand as weak.", "For the barriers against measured ones, most of which are of diffusion in the bulk and were set beside the inner hop's, in 15 cases (C, H, N and O), rev-vdW-DF2 was off by a mean 0.24 eV (18% of their mean size), and by 34% in the changes between them, which missed our mark. The first figure is 17% in RPBE, 19% in BEEF-vdW and 19% in r²SCAN+rVV10.", "In random samples, the differences between a case's states and tops moved by a mean 0.01 eV (1% of their mean size) and at most 0.10 eV, in 174 cases, with two more k-points each way in rev-vdW-DF2. Lone atoms' formation energies then moved by a mean 0.01 eV (1% of their mean size) and at most 0.14 eV, in 171 cases. The Bader charges' grid wasn't tested.", "Our DFT code, a second code with its own datasets, differed on the energies between states and tops by a mean 0.02 eV (1% of their mean size) and at most 0.14 eV, in 122 cases, and in r²SCAN+rVV10 by a mean 0.02 eV (1% of their mean size) and at most 0.15 eV, in 122 cases. It didn't repeat the formation energies.", "On lattice sites, a larger slab moved those differences in rev-vdW-DF2 by a mean 0.11 eV (13% of their mean size) and at most 0.53 eV, in 18 cases, and the formation energies by a mean 0.09 eV (5% of their mean size) and at most 0.59 eV, in 20 cases.", "Between the atoms, a larger slab moved those differences in rev-vdW-DF2 by a mean 0.08 eV (4% of their mean size) and at most 0.37 eV, in 9 cases, and the formation energies by a mean 0.05 eV (4% of their mean size) and at most 0.20 eV, in 9 cases.", "With three times the starts, on the same potential, 1 of 119 states and 1 of 15 tops were new or over 0.05 eV lower."], "states": {"on the face": {"formation_energy_eV": {"from": "BH3 less 3/2 H2, in the gas", "rev-vdW-DF2": -0.52, "RPBE": -0.22, "BEEF-vdW": -0.2, "r²SCAN+rVV10": -0.54, "range": "0.34 eV, 92% of their mean size", "signs": "agree"}, "in_rev-vdW-DF2": {"depth_Å": -0.81, "height_over_the_clean_face's_outermost_atoms_Å": -0.24, "nearest_neighbours_Å": {"Ni": [1.93, 2.09, 2.09, 2.37], "Si": [2.18, 2.18]}, "bader_charge_e": -0.4, "largest_move_of_a_film_atom_Å": 0.48, "strain_energy_of_the_film_without_its_guests_on_the_structures_mesh_eV": 0.51, "wavenumbers_cm-1": "224 487 533", "it_and_its_neighbours_Å": "B 0.00 0.00 -0.24; Ni -0.09 -0.05 -2.17; Ni -1.83 0.93 -0.63; Ni -0.26 -2.04 -0.63; Si 1.83 -1.17 -0.45; Si 0.07 2.17 -0.45; Ni 1.93 1.02 -1.16"}}, "shallow": {"formation_energy_eV": {"from": "BH3 less 3/2 H2, in the gas", "rev-vdW-DF2": -1.07, "RPBE": -0.7, "BEEF-vdW": -0.78, "r²SCAN+rVV10": -1.08, "range": "0.38 eV, 42% of their mean size", "signs": "agree"}, "energy_over_that_on_the_face_eV": {"rev-vdW-DF2": -0.55, "RPBE": -0.49, "BEEF-vdW": -0.58, "r²SCAN+rVV10": -0.54, "range": "0.09 eV, 17% of their mean size", "signs": "agree"}, "in_rev-vdW-DF2": {"depth_Å": 1.25, "height_over_the_clean_face's_outermost_atoms_Å": -1.71, "nearest_neighbours_Å": {"Ni": [2.08, 2.1, 2.1, 2.11, 2.14, 2.15, 2.53], "Si": [2.18]}, "bader_charge_e": -0.25, "largest_move_of_a_film_atom_Å": 1.02, "strain_energy_of_the_film_without_its_guests_on_the_structures_mesh_eV": 0.61, "wavenumbers_cm-1": "324 410 506", "it_and_its_neighbours_Å": "B 0.00 0.00 -1.71; Ni 0.14 0.07 -3.78; Ni -0.02 1.80 -0.62; Ni 1.48 -1.03 -0.62; Ni 1.85 0.98 -1.98; Ni 0.03 -2.04 -2.37; Ni -1.67 1.17 -2.37; Si -0.56 -0.29 0.38; Ni -2.20 -1.16 -1.20"}}, "deep": {"formation_energy_eV": {"from": "BH3 less 3/2 H2, in the gas", "rev-vdW-DF2": 0.57, "RPBE": 0.87, "BEEF-vdW": 0.83, "r²SCAN+rVV10": 0.71, "range": "0.30 eV, 40% of their mean size", "signs": "agree"}, "energy_over_that_on_the_face_eV": {"rev-vdW-DF2": 1.09, "RPBE": 1.09, "BEEF-vdW": 1.02, "r²SCAN+rVV10": 1.25, "range": "0.23 eV, 21% of their mean size", "signs": "agree"}, "in_rev-vdW-DF2": {"depth_Å": 3.27, "height_over_the_clean_face's_outermost_atoms_Å": -4.23, "nearest_neighbours_Å": {"Ni": [1.99, 2.04, 2.13, 2.13], "Si": [2.11, 2.27, 2.28]}, "bader_charge_e": -0.44, "largest_move_of_a_film_atom_Å": 1.42, "strain_energy_of_the_film_without_its_guests_on_the_structures_mesh_eV": 1.16, "wavenumbers_cm-1": "370 386 545", "it_and_its_neighbours_Å": "B 0.00 0.00 -4.23; Ni -0.68 -0.36 -2.39; Ni 1.79 0.94 -4.44; Si -0.80 -0.42 -6.13; Ni -0.50 1.75 -5.34; Ni 1.16 -1.40 -5.34; Si 1.38 -1.34 -3.01; Si -0.33 1.89 -3.01"}}}, "barriers": {"rates": "By transition-state theory for one atom, at kT/h over the highest in free energy of the top and the two states, with no tunnelling or count of equivalent paths. Only that atom vibrates, harmonically and as in rev-vdW-DF2, with modes under 50 cm⁻¹ raised to that. At a top it has the two modes across its own motion.", "°C": [200, 300, 400], "from the face to the shallow state": {"route": "PET-MAD's route has 1 saddle. DFT tried the tops of 2 routes.", "inward": {"barrier_eV": {"rev-vdW-DF2": 0.68, "RPBE": 0.64, "BEEF-vdW": 0.65, "r²SCAN+rVV10": 0.82, "range": "0.18 eV, 26% of their mean size"}, "rev-vdW-DF2_zero_point_change_to_the_top_eV": 0.01, "rev-vdW-DF2_prefactor_at_300_°C_per_s": "3.9e+12", "log10_rate_constant_per_s": {"rev-vdW-DF2": [5.3, 6.6, 7.5], "RPBE": [5.7, 6.9, 7.7], "BEEF-vdW": [5.6, 6.8, 7.7], "r²SCAN+rVV10": [3.8, 5.3, 6.4], "range": [1.9, 1.6, 1.3]}}, "outward": {"barrier_eV": {"rev-vdW-DF2": 1.23, "RPBE": 1.13, "BEEF-vdW": 1.23, "r²SCAN+rVV10": 1.36, "range": "0.23 eV, 19% of their mean size"}, "rev-vdW-DF2_zero_point_change_to_the_top_eV": 0.01, "rev-vdW-DF2_prefactor_at_300_°C_per_s": "4.6e+12", "log10_rate_constant_per_s": {"rev-vdW-DF2": [-0.6, 1.8, 3.4], "RPBE": [0.5, 2.7, 4.1], "BEEF-vdW": [-0.5, 1.8, 3.4], "r²SCAN+rVV10": [-1.9, 0.6, 2.4], "range": [2.4, 2.1, 1.7]}}, "top_in_rev-vdW-DF2": {"depth_Å": -0.08, "height_over_the_clean_face's_outermost_atoms_Å": -0.67, "nearest_neighbours_Å": {"Ni": [1.86, 1.86, 1.91], "Si": [2.02]}, "bader_charge_e": -0.29, "largest_move_of_a_film_atom_Å": 1.34, "strain_energy_of_the_film_without_its_guests_on_the_structures_mesh_eV": 1.28, "wavenumbers_cm-1": "664 713", "it_and_its_neighbours_Å": "B 0.00 0.00 -0.67; Ni -0.61 1.76 -0.62; Ni 1.11 -1.50 -0.62; Ni 1.27 0.67 -1.94; Si -1.38 -0.73 0.61"}, "minima_on_its_two_sides_in_rev-vdW-DF2": {"outer": {"is": "on the face", "depth_Å": -0.91, "eV_against_the_top_on_the_structures_mesh": -0.7}, "inner": {"is": "shallow", "depth_Å": 1.24, "eV_against_the_top_on_the_structures_mesh": -1.23}}}, "from the shallow state to the deep state": {"route": "PET-MAD's route has 5 saddles, of which DFT tried the highest 3. DFT tried the tops of 3 routes.", "inward": {"barrier_eV": {"rev-vdW-DF2": 2.19, "RPBE": 1.96, "BEEF-vdW": 2.05, "r²SCAN+rVV10": 2.4, "range": "0.44 eV, 20% of their mean size"}, "rev-vdW-DF2_zero_point_change_to_the_top_eV": 0.0, "rev-vdW-DF2_prefactor_at_300_°C_per_s": "5.4e+12", "log10_rate_constant_per_s": {"rev-vdW-DF2": [-10.6, -6.5, -3.6], "RPBE": [-8.1, -4.5, -1.9], "BEEF-vdW": [-9.1, -5.3, -2.6], "r²SCAN+rVV10": [-12.8, -8.3, -5.2], "range": [4.7, 3.8, 3.3]}}, "outward": {"barrier_eV": {"rev-vdW-DF2": 0.55, "RPBE": 0.38, "BEEF-vdW": 0.44, "r²SCAN+rVV10": 0.6, "range": "0.22 eV, 45% of their mean size"}, "rev-vdW-DF2_zero_point_change_to_the_top_eV": 0.0, "rev-vdW-DF2_prefactor_at_300_°C_per_s": "5.8e+12", "log10_rate_constant_per_s": {"rev-vdW-DF2": [7.0, 8.0, 8.7], "RPBE": [8.7, 9.5, 10.0], "BEEF-vdW": [8.1, 8.9, 9.5], "r²SCAN+rVV10": [6.4, 7.5, 8.3], "range": [2.3, 2.0, 1.7]}}, "top_in_rev-vdW-DF2": {"depth_Å": 3.31, "height_over_the_clean_face's_outermost_atoms_Å": -3.38, "nearest_neighbours_Å": {"Ni": [1.84, 1.88, 2.09, 2.1], "Si": [2.25, 2.29]}, "bader_charge_e": -0.19, "largest_move_of_a_film_atom_Å": 1.14, "strain_energy_of_the_film_without_its_guests_on_the_structures_mesh_eV": 1.68, "wavenumbers_cm-1": "431 799", "it_and_its_neighbours_Å": "B 0.00 0.00 -3.38; Ni 0.65 0.31 -1.68; Ni -0.85 -0.51 -4.98; Ni 0.06 2.07 -3.64; Ni 1.74 -1.14 -3.66; Si -1.99 1.07 -3.44; Si -0.23 -2.27 -3.40"}, "minima_on_its_two_sides_in_rev-vdW-DF2": {"outer": {"is": "deep", "depth_Å": 2.55, "eV_against_the_top_on_the_structures_mesh": -0.27}, "inner": {"is": "deep", "depth_Å": 3.34, "eV_against_the_top_on_the_structures_mesh": -0.49}}}}, "doubts": ["Some of these results are doubtful; see the notes after them."], "notes_on_the_results": {"doubts": ["The clean slab may be a magnet, as its test with spin gave no usable energy.", "The deep state has one of the film's atoms 1.4 Å off its site, so its energy includes that rearrangement.", "The deep state isn't the lowest that was found. A structure with one of the film's atoms moved by over 1.5 Å lies 0.31 eV lower, in rev-vdW-DF2 on the structures' mesh, and such structures weren't sought for themselves.", "The top before the deep state has a whole plane of the film shifted sideways by 0.3 Å, so its energy may depend on the slab's size."]}, "run_times": ["rev-vdW-DF2 single points on a crystal at several volumes in VASP (12 atoms): 1,033 s on 16 vCPUs (AMD EPYC).", "RPBE single points on a crystal at several volumes in VASP (12 atoms): 621 s on 16 vCPUs (AMD EPYC).", "BEEF-vdW single points on a crystal at several volumes in VASP (12 atoms): 1,097 s on 16 vCPUs (AMD EPYC).", "r²SCAN+rVV10 single points on a crystal at several volumes in VASP (12 atoms): 1,146 s on 16 vCPUs (AMD EPYC).", "a search with the learned potential PET-MAD, 6 runs (60 to 61 atoms): 20 to 5,245 s each on 16 vCPUs (AMD EPYC, Intel Xeon).", "rev-vdW-DF2 relaxation of a slab in VASP, with the learned potential PET-MAD choosing the steps, 15 runs (60 to 61 atoms): 302 to 3,350 s each on 16 vCPUs (AMD EPYC, Intel Xeon).", "rev-vdW-DF2 single point on a slab in VASP, with Bader's charges by critic2, 8 runs (60 to 61 atoms): 434 to 1,415 s each on 16 vCPUs (AMD EPYC, Intel Xeon).", "RPBE, BEEF-vdW and r²SCAN+rVV10 single points on a slab in VASP, 6 runs (60 to 61 atoms): 3,356 to 4,656 s each on 16 vCPUs (AMD EPYC).", "rev-vdW-DF2 test for spin in VASP (60 atoms): 5,848 s on 16 vCPUs (AMD EPYC).", "rev-vdW-DF2 test for spin, force constants of a guest, and single point without it in VASP, 5 runs (61 atoms): 5,239 to 8,790 s each on 16 vCPUs (AMD EPYC).", "rev-vdW-DF2 search for a saddle in VASP, with the learned potential PET-MAD choosing the steps, 7 runs (61 atoms): 1,095 to 1,997 s each on 16 vCPUs (AMD EPYC, Intel Xeon).", "rev-vdW-DF2 relaxations from a saddle's two sides in VASP, with the learned potential PET-MAD choosing the steps, 2 runs (61 atoms): 1,632 to 3,000 s each on 16 vCPUs (AMD EPYC).", "rev-vdW-DF2 band between two minima in VASP, with the learned potential PET-MAD choosing the steps, 2 runs (61 atoms): 6,952 to 9,244 s each on 32 vCPUs (AMD EPYC, Intel Xeon).", "rev-vdW-DF2 relaxation of a molecule, and its single points in four functionals, in VASP, 2 runs (2 to 4 atoms): 132 to 462 s each on 16 vCPUs (AMD EPYC)."]}